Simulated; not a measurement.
{"formula": "TiWMn", "space_group": "Cmcm", "property": "orbital make-up of the electronic states", "method": {"name": "r²SCAN, with Löwdin's projections of the states", "program": "our DFT code", "known_error": "In our tests on 61 crystals, our DFT code and VASP agreed within 0.05 eV on a centre and 1 point on a share nine times in ten, but another choice of orbitals often changes a share by 10 to 60% of itself, and typically moves a centre by 0.1 eV, or by 0.3 for an early metal's d and 0.7 for a metal's p."}, "notes": ["Our DFT code projects the states on free atoms' orbitals, made orthogonal by Löwdin's method, and our own script averages over energy, so counts and shares are approximate.", "A shell's centre is the mean energy of the middle 80% of its filled states, over all its element's atoms, and its marks are the means around their 10% and 90% points. Its count includes its share of the bonds, so a formally empty shell has one too.", "Energies are from the Fermi level, and states are counted down to −12 eV, or −17 for Ti 3d and W 5d. A shell may have gaps between its marks, so its centre is a mean and needn't be a level. Weight in a distant band can pull a mark far out, and the centre too.", "Densities of states are of both spins, and are converged to about 5%, except beside narrow peaks and in dips. Those at the Fermi level are averaged over about 0.1 eV, so beside a steep edge they take in its tail.", "The rest of the states lies in shells that aren't named, such as most elements' outer s, or in no orbital, as between the atoms. Most metals' empty p shells aren't projected on, so their neighbours' counts and shares take in part of that weight.", "These states are calculated without spin–orbit coupling, which would split W 5d."], "structure": {"cell": {"a": 4.258, "b": 9.325, "c": 4.24}, "sites": [["Ti", "4c", 0, 0.095, 0.25], ["W", "4c", 0, 0.4089, 0.25], ["Mn", "4c", 0, 0.7514, 0.25]], "relaxed_in": "r²SCAN", "starting_structure": "a calculated one from the Alexandria database"}, "values": {"filled_shells": {"Ti 3d": {"electrons_per_atom": 2.9, "centre_eV": -1.97, "lower_mark_eV": -4.1, "upper_mark_eV": -0.6}, "W 5d": {"electrons_per_atom": 5.0, "centre_eV": -2.69, "lower_mark_eV": -4.2, "upper_mark_eV": -1.0}, "Mn 3d": {"electrons_per_atom": 6.0, "centre_eV": -1.87, "lower_mark_eV": -3.6, "upper_mark_eV": -0.7}}, "states_at_the_fermi_level_per_eV_per_atom": 0.39, "mean_states_per_eV_per_atom_in_ranges_from_the_fermi_level": {"−1.5 to 0 eV": 1.15, "−0.3 to 0 eV": 0.46, "0 to 0.3 eV": 0.37, "0 to 1.5 eV": 0.97}, "shares_at_the_fermi_level_percent": {"Ti 3d": 28, "Mn 3d": 28, "W 5d": 24, "the rest": 20}, "states_at_the_fermi_level_per_eV_per_atom_of_its_element": {"Ti 3d": 0.34, "W 5d": 0.28, "Mn 3d": 0.33}}, "ground_state": {"method": "r²SCAN", "program": "our DFT code", "energy_above_hull_meV_per_atom": 64, "magnetic_order": "none"}, "notes_on_the_results": {"notes": ["Within 1.5 eV of the Fermi level the density of states, per eV and atom and averaged over about 0.1 eV, is highest (2.26) at the upper end of that range. Within 1.5 eV of the Fermi level it is lowest (0.33) at +0.45 eV."]}, "run_times": {"this_property": ["Our DFT code, r²SCAN single point with density of states (6 atoms, 9×9×9 k-mesh, 4,624-point k-mesh for the density of states): 14 s on 16 vCPUs (AMD EPYC)."]}}